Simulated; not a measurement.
{"formula": "Cd5TeS4", "space_group": "I-4m2", "property": "point defect", "of": {"defect": "F on Te's site"}, "method": {"name": "DD-RSH-CAM supercell at one k-point, with the atoms held where r²SCAN+rVV10 left them after a search in PBEsol, and corrected for its size", "program": "VASP 6.6.1, with our DFT code for the band gap and the permittivities, and pydefect 0.10.1 for the correction", "known_error": "Seventeen donors' levels were 0.19 eV from measured ones on average, but the six deeper than 0.1 eV were 0.4 off and the worst 1.7."}, "notes": ["Charges from +1 to −1 were calculated, in a supercell of 50 atoms whose images lie 9.5 Å apart. There, at one mean-value k-point, away from Γ, VASP relaxed twelve defect structures with PBEsol, and then, with r²SCAN+rVV10, the best at each charge that the defect held. A relaxation stops, often at its first step in the second functional, once it is predicted to gain under 4 meV more in the first or 8 meV in the second, and that gain is counted. One that runs out of steps may have up to 50 meV left. The size correction (after Kumagai and Oba) uses a static permittivity of 9.4 to 9.6 by axis.", "VASP then ran DD-RSH-CAM on four of the defect's structures and on the perfect cell, with the atoms held. Those are the states that were stable in r²SCAN or might become so, and the hybrid hasn't tested any other charge. The valence-band top is the perfect cell's highest level, moved by r²SCAN's step from its k-point to the true top, and the gap of 1.8 eV is DD-RSH-CAM's by our DFT code. These values leave out spin–orbit coupling, which narrows the ground state's gap by 0.15 eV. DD-RSH-CAM's share of exact exchange falls from 100% at short range to 17% at long range, which is the inverse of the crystal's electronic permittivity, and is half way between at 0.4 Å.", "Only the nearest neighbours are listed, so longer bonds may be left out.", "The remaining notes are on the crystal's structure and ground state.", "Without spin–orbit coupling, a narrow gap in r²SCAN+rVV10 of a compound of Sb, Te, Hg or Tl can be too wide as well as too narrow.", "With spin–orbit coupling a gap in r²SCAN+rVV10 is usually too narrow, so it needn't be nearer the real one than the gap without."], "caution": "Some of these results are doubtful; see the notes after them.", "values": {"host_band_gap_eV": 1.76, "stable_charges": null, "transition_levels": [{"charges": "+1/-1", "above_valence_band_eV": null, "below_conduction_band_eV": null}]}, "structure": {"cell": {"a": 4.256, "c": 29.538}, "sites": [["Cd", "2a", 0, 0, 0], ["Cd", "4e", 0, 0, 0.1896], ["Cd", "4e", 0, 0, 0.4056], ["Te", "2c", 0, 0.5, 0.25], ["S", "4f", 0, 0.5, 0.0472], ["S", "4f", 0, 0.5, 0.6418]], "relaxed_in": "r²SCAN+rVV10", "starting_structure": "a calculated one from the Materials Project"}, "ground_state": {"method": "r²SCAN+rVV10", "program": "our DFT code", "energy_above_hull_meV_per_atom": 23, "magnetic_order": "none"}, "notes_on_the_results": {"notes": ["As the Fermi level rises through the gap, the defect's charge seems to go from +1 to −1. (+1/−1) isn't settled: at a charge of 0, the study in r²SCAN, with self-interaction taken out, traps its electron, and the hybrid binds it less than that study does, and by under 0.6 eV if at all, on a structure from that study. Whatever that state's energy, the charges +1 and −1 cross 1.47 eV above the valence-band top and 0.30 eV below the conduction-band bottom, so the donor level is at least that deep. The charge of −1 may not be stable at all, since the state at a charge of 0 may lie lower.", "Counting from the valence-band top, the study from r²SCAN+rVV10's energies, in HSE06's gap of 1.4 eV, has (+1/−1) at 1.00 eV. That puts (+1/−1) 0.38 eV below HSE06's conduction-band bottom.", "At a charge of +1, it has 2 Cd at 2.19 Å, where Te had 4 Cd at 2.78 Å (of which 2 Cd are now 3.44 to 3.50 Å away), and lies 0.7 Å off the site. At a charge of −1, it has 2 Cd at 2.17 Å, where Te had 4 Cd at 2.78 Å (of which 2 Cd are now 3.26 Å away), and lies 1.3 Å off the site, and 2 Cd atoms have moved 0.8 Å towards the defect's site.", "These further numbers aren't settled. A state at a charge of 0 isn't counted, since a carrier is bound less than in r²SCAN with its self-interaction taken out. If it is counted, then by DD-RSH-CAM's own states, at +1, 0 and −1, the metastable (+1/0) lies 0.20 eV below the conduction-band bottom.", "The remaining notes are on the crystal's structure and ground state.", "Learned potentials relaxed some other structures of this formula and put them higher, and DFT didn't calculate them, so one may still be lower."]}, "run_times": {"this_property": ["Our DFT code, r²SCAN DFPT permittivity and Born charges with their ground state (10 atoms, 100 k-points, 675-point k-mesh for the density and further k-points of its own for the field's response): 73 s on 16 vCPUs (AMD EPYC).", "Our DFT code, RPA@r²SCAN dielectric matrix at one q-point with its ground state (10 atoms, 9 k-points, 1,116 empty bands, 150 eV screening cutoff): 52 s on 16 vCPUs (AMD EPYC).", "Our DFT code, DD-RSH-CAM single point (10 atoms, 81 k-points): 2.3 min on 16 vCPUs (AMD EPYC).", "Our DFT code, DD-RSH-CAM's screened stand-in single point with band energies (10 atoms, 81 k-points, bands at 1 k-point): 2.5 min on 16 vCPUs (AMD EPYC).", "Our DFT code, r²SCAN single point, 2 runs (10 atoms): 16 s (49 k-points) and 19 s (144 k-points) on 4 vCPUs.", "Our DFT code, r²SCAN single point with band energies, 2 runs (10 atoms, 100 k-points): 25 s (bands at 16 k-points) and 37 s (bands at 75 k-points) on 4 vCPUs (AMD EPYC).", "Our DFT code, HSE06 single point with band energies (10 atoms, 81 k-points, bands at 1 k-point): 1.8 min on 16 vCPUs (Intel Xeon).", "Our DFT code, r²SCAN single point with band energies (10 atoms, 81 k-points, bands at 4 k-points): 7 s on 4 vCPUs (AMD EPYC 9R45).", "Our DFT code, r²SCAN DFPT Γ-point phonons, permittivity and Born charges with their ground state (10 atoms, 100 k-points, 675-point k-mesh for the density and further k-points of its own for the field's response): 9 s on one H100 GPU.", "pydefect, finite-size charge corrections, 16 runs: 2 to 4 s each on 4 vCPUs (AMD EPYC), summing to 42 s.", "Its runs, timed or not, include those on the perfect crystal, and the semilocal search for the defect's structures."]}}